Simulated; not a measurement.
{"formula": "K4Nb6O17", "space_group": "Pnma", "property": "the band gap in LAK, TASK, mTASK or HLE17, semilocal stand-ins for a hybrid", "method": {"name": "a meta-GGA made for gaps, starting from the crystal as relaxed in r²SCAN", "program": "VASP 6.6.1", "settings": {"functional": "HLE17"}, "run_in": "HLE17", "in_general": "Each meta-GGA is self-consistent on the ground state's structure and magnetic order, without spin–orbit coupling. Against measured gaps, our mean signed errors for s–p semiconductors and for insulators over 4.5 eV were: TASK +0.1 and −0.5 eV, mTASK +0.4 and +0.5, LAK −0.2 and −2.4, HLE17 −0.3 and −1.7, and r²SCAN −0.6 and −2.5. All were low for oxides with empty d shells, and TASK averaged −0.7 in oxides and fluorides. VASP gives the levels, and our own scripts find the band edges. Any check in GPAW calls Libxc through a wrapper of our own for LAK and HLE17, and makes some of its PAW files afresh.", "caveats": ["HLE17's authors scaled its exchange and correlation empirically, partly to match semiconductors' measured band gaps, and this crystal may have been among those used."]}, "structure": {"cell": {"a": 33.088, "b": 7.829, "c": 6.496}, "sites": [["K", "4c", 0.0192, 0.25, 0.2214], ["K", "4c", 0.084, 0.25, 0.6629], ["K", "4c", 0.2174, 0.25, 0.3479], ["K", "4c", 0.281, 0.25, 0.8466], ["Nb", "4c", 0.4051, 0.25, 0.3574], ["Nb", "4c", 0.4514, 0.25, 0.8143], ["Nb", "8d", 0.1259, 0.0069, 0.2341], ["Nb", "8d", 0.1748, 0.0025, 0.7907], ["O", "4c", 0.0036, 0.25, 0.6286], ["O", "4c", 0.1199, 0.25, 0.211], ["O", "4c", 0.1694, 0.25, 0.7727], ["O", "4c", 0.3424, 0.25, 0.2813], ["O", "4c", 0.3805, 0.25, 0.6946], ["O", "4c", 0.4296, 0.25, 0.1056], ["O", "4c", 0.4545, 0.25, 0.5107], ["O", "8d", 0.068, 0.5118, 0.3057], ["O", "8d", 0.1087, 0.5125, 0.9091], ["O", "8d", 0.1488, 0.0033, 0.4937], ["O", "8d", 0.1793, 0.5018, 0.0889], ["O", "8d", 0.2255, 0.5238, 0.707]], "relaxed_in": "r²SCAN", "starting_structure": "a measured one from the Crystallography Open Database"}, "values": {"band_gap_in_HLE17_in_eV": 2.94, "excess_of_the_least_direct_gap_over_the_band_gap_in_HLE17_in_eV": 0}, "notes_on_the_results": {"notes": ["Band gap in HLE17, by VASP, on the structure that r²SCAN gave: 2.94 eV, direct, at Γ.", "Band gap in r²SCAN itself, by our DFT code in the ground state: 3.31 eV, direct, at Γ."]}, "run_times": {"this_calculation": ["VASP, HLE17 ground state and band-edge search (108 atoms, 12 k-points): 3.8 h on 60 vCPUs (Intel Xeon)."]}}